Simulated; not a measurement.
{"formula": "Sr2IrZn3Sn4", "space_group": "P-4m2", "property": "Mössbauer parameters", "of": {"nucleus": "119Sn"}, "method": {"name": "r²SCAN", "program": "dft", "known_error": "In our tests its isomer shifts missed 27 measured ones by 0.12 mm/s on average, and its splittings were typically a quarter off, and too large for tin(II)."}, "notes": ["The parameters are for atoms at rest. Velocities are for the γ ray of 23.87 keV. The splitting has the sign of eQVzz, for the excited level's tabulated quadrupole moment Q of −132 mb (Stone, IAEA, INDC(NDS)-0833, 2021). A site's number counts its element's sites in the structure's order.", "The isomer shift is against CaSnO₃ or SnO₂, from the density at the nucleus by a straight line that is fitted to the measured shifts of 27 sites. How well it ranks similar crystals hasn't been tested.", "Spin–orbit coupling is left out, which can move the gradients at and beside Ir and Sn. In our tests it moved some heavy elements' by next to nothing, and Bi's in Bi₂Se₃ by over half."], "values": {"sites": {"Sn1": {"isomer_shift_mm_per_s": 2.27, "quadrupole_splitting_mm_per_s": 1.31, "Vzz_1e21_V_per_m2": -15.8, "asymmetry": 0, "Vzz_axis": "along c"}, "Sn2": {"isomer_shift_mm_per_s": 2.28, "quadrupole_splitting_mm_per_s": 1.21, "Vzz_1e21_V_per_m2": -14.6, "asymmetry": 0, "Vzz_axis": "along c"}, "Sn3": {"isomer_shift_mm_per_s": 1.66, "quadrupole_splitting_mm_per_s": 0.64, "Vzz_1e21_V_per_m2": -7.71, "asymmetry": 0.21, "Vzz_axis": "at right angles to c"}}, "mean_isomer_shift_mm_per_s": 1.97}, "structure": {"cell": {"a": 4.616, "c": 11.133}, "sites": [["Sr", "2g", 0, 0.5, 0.2374], ["Ir", "1a", 0, 0, 0], ["Zn", "1b", 0.5, 0.5, 0], ["Zn", "2g", 0, 0.5, 0.6395], ["Sn", "1c", 0.5, 0.5, 0.5], ["Sn", "1d", 0, 0, 0.5], ["Sn", "2g", 0, 0.5, 0.8773]], "relaxed_in": "r²SCAN", "starting_structure": "a calculated one from the Alexandria database"}, "ground_state": {"method": "r²SCAN", "program": "dft", "energy_above_hull_meV_per_atom": 110, "magnetic_order": "none"}, "notes_on_the_results": {"notes": ["By Löwdin's projections, Sn1's valence shell holds 1.59 s and 3.11 p electrons, of which the p orbital along the axis of Vzz holds 1.23 electrons, and the two across it 0.94 each on average; Sn2's valence shell holds 1.60 s and 3.10 p electrons, of which the p orbital along the axis of Vzz holds 1.22 electrons, and the two across it 0.94 each on average; Sn3's valence shell holds 1.42 s and 3.28 p electrons, of which the p orbital along the axis of Vzz holds 1.05 electrons, and the two across it 1.11 each on average. These counts move charge from anions to cations, so they compare only between sites with like neighbours, and to about 0.03 electron. In our tests such counts followed large changes of a gradient, but not always those of about 10%. In a few test crystals an s electron was worth about +3.6 mm/s of shift, and a p electron −0.4."]}, "run_times": {"this_property": ["r²SCAN single point with electric field gradients, 2 runs (10 atoms): 29 s (784 k-points) and 48 s (1,620 k-points) on 16 vCPUs (Intel Xeon).", "r²SCAN single point (10 atoms, 384 k-points): 64 s on 4 vCPUs (Intel Xeon).", "Together these used 25 vCPU-minutes."]}}